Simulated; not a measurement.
{"what": "Modifying a surface, as before an etch: O replaced by 2 Cl, on bare tetragonal SrTiO₃(001), TiO₂-ended", "coverage": "1 exchange in the cell, which is 0.8 per nm², or 1/4 for each (1×1) cell of the unreconstructed face (a tetragonal cell, with twice the cubic one's area)", "series": "The coverage changes, through 1, 3, 6 and 9 in the cell.", "method": "Plane-wave PAW DFT in our DFT code, with a smooth cutoff centred on 570 eV, a Γ-centred 2×2 mesh, a dipole correction, and Gaussian smearing of 0.02 eV, extrapolated to zero. Slabs and gases were relaxed in r²SCAN+rVV10. RPBE, rev-vdW-DF2 and HSE06 are single points on the r²SCAN+rVV10 structures and lattice, and of those only rev-vdW-DF2 has dispersion. The cell keeps the untreated lattice, so a modified layer can be strained. Energies have no zero-point, thermal or spin–orbit terms, and none is a barrier. Each slab's energy had a search for lower electronic states, spin-polarised ones included (a lighter one in HSE06). Each gas is the lowest of a few shapes, in each functional's own lowest spin, which needn't be the measured ground state.", "starting_surface": "Sr₁₆Ti₂₄O₆₄, over 121.1 Å². The slab was cut from the bulk crystal, with 5 planes, of which the lowest 2 are held. Its back is bare and relaxed. This slab is the plain cut of the crystal's low-temperature form, and leaves out any reconstruction of the real face.", "search": "Basin hopping with short anneals, on the learned potentials PET-MAD-XS and PET-MAD-S (1.6), which have no spin, tried 5,077 structures, with the added atoms on the surface, in its bonds and beneath it. The lowest structures with other added elements were also tried here, first on a learned potential. The surface's own atoms could move, but none was added or lost beyond the exchange, which fixes only the net composition. A structure didn't count if a molecule had come off, if two like added atoms had bonded, if one lay among the held atoms, or if it stood over 6 Å above the starting top. DFT calculated 16 of them and relaxed 13, with PET-MAD-S choosing the optimiser's steps. The lowest in this cell needn't be the real surface's form, nor one that it can reach.", "known_errors": "This surface's values haven't been checked against measurements. On elemental metals, r²SCAN+rVV10 overbound 14 measured adatoms by a mean 12% of their bonds (0.41 eV), and RPBE erred by 5%. Against nine measured enthalpies of reactions among main-group gases, the bare electronic energies were off by a mean 2% (0.16 eV) in r²SCAN+rVV10, 8% in RPBE, 5% in rev-vdW-DF2 and 2% in HSE06. Against four of tungsten's fluorides, which also lack spin–orbit coupling, r²SCAN+rVV10 overbound by a mean 7% (0.9 eV). Removal energies haven't been checked against measurements, and aren't etch rates. They can jump by several eV between coverages, with how well the hole heals. Of about 1,600 whose remaining atoms another calculation also reached, a fifth were over 10% lower with the rest in its lowest known form. RPBE's removal energies can be far below the others'. In one test each on Si, TiN and HfO₂, relaxing the slabs in RPBE at its own volume raised them by 1, 5 and 19% (up to 0.65 eV), which closed under a fifth of that difference. A second search, twice as hard and from another seed, ended over 0.05 eV a cell above or below the first in 3 of 78 plain overlayers, and in 33 of 76 rebuilt layers. Those 33 differed by a median 3% of the mean reaction energy (0.04 eV), and four by over 10%. On the same structures and one k-point, VASP differed from our DFT code by a mean 0.7% in both 173 reaction energies (0.01 eV) and 100 removal energies (0.03 eV).", "lowest_structure_in_r²SCAN+rVV10": "The added atoms lie on the surface, and break none of its back bonds.", "reaction_energies_eV (negative is downhill)": [{"reaction": "O(surface) + 2 HCl(g) → 2 Cl(surface) + H₂O(g)", "mean_from_the_starting_surface": {"r²SCAN+rVV10": -2.1, "RPBE": -1.53, "rev-vdW-DF2": -1.89, "HSE06": -1.94}, "methods_on_its_sign": "they agree"}, {"reaction": "O(surface) + Cl₂(g) → 2 Cl(surface) + 1/2 O₂(g)", "mean_from_the_starting_surface": {"r²SCAN+rVV10": -1.54, "RPBE": -0.98, "rev-vdW-DF2": -1.19, "HSE06": -1.28}, "methods_on_its_sign": "they agree"}], "the_modified_layer": {"about": "All in r²SCAN+rVV10, as means over each group. For the surface's own atoms, two numbers are the values before and after the modification. Bonds are judged by distance. A back bond joins two of the starting surface's atoms, other than H and terminal groups, and counts as broken once it's 25% longer or another atom has gone into it. ICOHP (more negative for a stronger covalent bond, and not a bond energy) and the bond order ICOBI come from our DFT code's own, still provisional projection, and compare only between bonds of the same elements. Bader's charges are left out where their basins are in doubt. Löwdin's depend on the projection, and show only trends.", "added_atoms": [{"atoms": "1 Cl, bonded to 2 Ti", "height_over_those_Å": 1.36, "Bader_charge_e": -0.71, "Löwdin_charge_e": -0.43, "Cl–Ti": {"length_Å": 2.519, "ICOHP_eV": -2.44, "ICOBI": 0.39}}, {"atoms": "1 Cl, bonded to 1 Ti", "height_over_those_Å": 2.24, "Bader_charge_e": -0.61, "Löwdin_charge_e": -0.37, "Cl–Ti": {"length_Å": 2.25, "ICOHP_eV": -4.54, "ICOBI": 0.91}}], "lowest_and_highest_added_atom_over_the_starting_top_Å": [1.29, 2.44], "mean_distance_to_the_nearest_like_added_atom_Å": {"Cl": 5.85}, "the_surface's_atoms": [{"atoms": "3 Ti, bonded to 1 Cl of the added atoms", "rise_Å": 0.11, "Bader_charge_e": [2.29, 2.26], "change_of_Löwdin_charge_e": -0.05, "back_bonds_an_atom": {"before": 5.0, "kept": 4.3, "lost_in_the_exchange": 0.7}, "kept_back_bonds": {"to": "O", "length_Å": [1.926, 1.93], "ICOHP_eV": [-4.86, -4.9], "ICOBI": [0.78, 0.786]}}], "broken_back_bonds_in_the_cell": 0}, "levels_eV": {"about": "The edges are the highest filled and lowest empty levels on the mesh, from the vacuum over the top face. The whole slab's are often states of its untreated back, so the upper half's take only levels with a third or more of their weight above about the starting slab's middle, and can jump by 1 eV or more as a level crosses that share. They are a thin slab's, which may be surface states, and aren't the bulk's ionisation energy or electron affinity.", "edges": {"r²SCAN+rVV10": {"before": {"whole_slab": [-5.5, -3.78], "upper_half": [-5.5, -3.78]}, "after": {"whole_slab": [-6.3, -4.6], "upper_half": [-6.6, -4.6]}}, "HSE06": {"before": {"whole_slab": [-6.16, -3.3], "upper_half": [-6.16, -3.3]}, "after": {"whole_slab": [-7.0, -4.15], "upper_half": [-7.28, -4.15]}}}, "rise_of_the_vacuum_level_over_the_held_atoms'_potential": {"r²SCAN+rVV10": 0.8, "RPBE": 0.81, "rev-vdW-DF2": 0.74, "HSE06": 0.84}}, "other_structures": {"others_that_r²SCAN+rVV10_relaxed_to_within_0.01_to_0.2_eV_a_cell": 4, "some_with_other_sites_or_bonds (which needn't be the next lowest)": [{"r²SCAN+rVV10_energy_above_this_one_eV_a_cell": 0.04, "added_atoms": "1 Cl bonded to 1 Ti; 1 Cl bonded to 2 Ti. Broken bonds of the surface's own: 1. New ones: 1."}]}, "structure": {"about": "Relaxed in r²SCAN+rVV10, in Cartesian Å, and without its 40 deepest atoms.", "cell": [[11.005, 0.0, 0.0], [0.0, 11.005, 0.0], [0.0, 0.0, 27.0]], "added": ["Cl 5.57 5.47 12.22", "Cl 9.65 1.44 11.08"], "others": ["Ti 5.37 5.48 9.98", "O 4.10 1.42 9.78", "O 1.40 6.94 9.78", "O 9.63 6.92 9.78", "O 4.13 9.66 9.77", "O 1.37 4.18 9.76", "O 6.87 9.68 9.74", "O 4.13 6.90 9.74", "O 6.89 1.42 9.74", "O 9.65 9.70 9.73", "Ti 0.06 10.85 9.73", "O 1.39 9.66 9.73", "O 1.34 1.42 9.72", "Ti 8.07 2.83 9.72", "O 4.13 4.17 9.71", "O 9.64 4.15 9.70", "O 6.90 6.92 9.69", "Ti 8.24 8.15 9.69", "Ti 2.72 2.65 9.69", "Ti 5.49 10.91 9.69", "Ti 10.99 5.41 9.68", "Ti 2.75 8.16 9.68", "O 6.87 4.15 9.62", "Sr 5.51 8.18 7.93", "Sr 5.44 2.75 7.93", "Sr 2.76 5.45 7.92", "Sr 10.99 8.19 7.91", "O 8.41 2.60 7.91", "Sr 8.20 5.49 7.91", "O 10.88 0.15 7.90", "Sr 2.76 10.97 7.89", "Sr 8.20 10.94 7.89", "Sr 0.02 2.75 7.85", "O 2.76 8.25 7.84", "O 5.47 0.03 7.84", "O 0.02 5.56 7.84", "O 2.75 2.75 7.84", "O 8.28 8.26 7.83", "O 5.47 5.56 7.81", "Ti 5.49 5.43 5.98", "O 6.82 4.04 5.97", "O 1.27 9.60 5.97", "O 9.54 4.25 5.93", "O 6.78 9.57 5.91", "Ti 8.25 2.67 5.91", "Ti 10.97 10.95 5.90", "O 9.53 9.76 5.90", "O 1.28 4.07 5.90", "O 6.97 1.31 5.90", "O 4.03 4.23 5.89", "O 1.46 1.32 5.89", "Ti 5.48 10.92 5.89", "O 4.02 9.75 5.89", "Ti 10.99 5.43 5.89", "Ti 8.25 8.18 5.89", "Ti 2.75 8.17 5.88", "O 4.21 1.49 5.88", "Ti 2.76 2.68 5.88", "O 9.72 7.00 5.88", "O 4.20 7.01 5.87", "O 6.97 6.82 5.87", "O 1.45 6.83 5.87", "O 9.73 1.51 5.83"]}, "beyond_DFT": {"method": "The RPA is exact exchange and the random-phase approximation's correlation on PBEsol's orbitals, in our DFT code, as single points without spin on the r²SCAN+rVV10 structures, and rSE adds renormalised single excitations. The slabs have one shifted k-point, or 2×2 where that needed a large correction, and 10 Å or more of vacuum, and the response a cutoff of 200 eV, with our DFT code's own corrections for the mesh and that cutoff. A 2×2 mesh moved three such energies by at most 2%, and six with large corrections by 1 to 22% (about 0.02 eV at most). 400 eV moved three on Si(100) by about 1%. These values haven't been checked against measurements.", "k_mesh": "1×1", "reaction": "O(surface) + 2 HCl(g) → 2 Cl(surface) + H₂O(g)", "mean_from_the_starting_surface_eV": {"RPA": -1.97, "RPA+rSE": -1.69}, "doubts": ["rSE may overbind on a metal with an empty d shell: against 13 measured adsorptions on TiO₂ it did so by a mean 29% (0.23 eV), where the plain RPA erred by 8%."]}, "run_times": ["r²SCAN+rVV10 relaxation of the starting surface in our DFT code, with other functionals' single points (104 atoms): 1,175 s on 16 vCPUs (Intel Xeon).", "r²SCAN+rVV10 relaxations of a gas in our DFT code, with other functionals' single points, 4 runs (2 to 3 atoms): 93 to 800 s each on 8 vCPUs (AMD EPYC).", "relaxations with the treatment undone, on the learned potential PET-MAD-S (1.6): 247 s on 16 vCPUs (AMD EPYC 9755).", "HSE06 single points in our DFT code, from r²SCAN+rVV10's states, 2 runs (104 to 105 atoms): 49 to 51 s each on one H100.", "basin hopping on the learned potentials PET-MAD-XS and PET-MAD-S (1.6), 2 runs (105 atoms): 1,188 to 1,324 s each on 16 vCPUs (AMD EPYC).", "r²SCAN+rVV10 relaxations of a coverage's candidates in our DFT code, with other functionals' single points (105 atoms): 5,535 s on 16 vCPUs (Intel Xeon Platinum 8259CL).", "relaxations with a learned potential, and not DFT, 2 runs (105 atoms): 2 s each on one shared H100.", "a look for atoms to remove, on the learned potential PET-MAD-S (1.6): 1 s on 16 vCPUs (Intel Xeon 6975P-C).", "the RPA on PBEsol's orbitals, in our DFT code, 4 runs (2 to 105 atoms): 12 to 59 s each on one H100."]}